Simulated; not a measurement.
{"formula": "Sc9In3O2", "space_group": "P-3m1", "property": "electric field gradients and quadrupole couplings", "method": {"name": "r²SCAN", "program": "dft", "known_error": "In our tests on 74 crystals, none a known magnet or with a U, 83 quadrupole couplings lay typically 10% from the measured ones, but small ones can be far off, and in four salts with nearly degenerate d orbitals Fe's Mössbauer splittings were mostly 1.6 to 3 times too large."}, "notes": ["The gradients are for atoms at rest. Vzz is the tensor's principal value of largest size. A coupling is the size of eQVzz/h, for the isotope's tabulated quadrupole moment Q (Stone, IAEA, INDC(NDS)-0833, 2021). A site's number counts its element's sites in the structure's order.", "Spin–orbit coupling is left out, which can move the gradients at and beside In. In our tests it moved some heavy elements' by next to nothing, and Bi's in Bi₂Se₃ by over half.", "The gradients are those of the magnetic state, whose order, uneven filling of the orbitals or slight distortion can give a site a gradient or an asymmetry that the structure's symmetry forbids. Where it makes a site's atoms differ, the largest is given. An NQR line leaves out the hyperfine field of that order, which would split it.", "The remaining notes are on the crystal's structure and ground state.", "r²SCAN can give a metal moments that are too large, or that the real one lacks, and can choose the wrong order."], "caution": "Some of these results are doubtful; see the notes after them.", "values": {"sites": {"Sc1": {"Vzz_1e21_V_per_m2": -2.33, "asymmetry": 0.06, "isotope": "45Sc", "quadrupole_coupling_size_MHz": 12.4, "highest_NQR_line_MHz": 2.66}, "Sc2": {"Vzz_1e21_V_per_m2": -2.42, "asymmetry": 0.04, "isotope": "45Sc", "quadrupole_coupling_size_MHz": 12.9, "highest_NQR_line_MHz": 2.76}, "In1": {"Vzz_1e21_V_per_m2": -0.02}, "In2": {"Vzz_1e21_V_per_m2": -0.19, "asymmetry": 0.0, "Vzz_axis": "along c", "isotope": "115In", "quadrupole_coupling_size_MHz": 3.61, "highest_NQR_line_MHz": 0.601}, "O": {"Vzz_1e21_V_per_m2": -0.04, "asymmetry": 0.0, "isotope": "17O", "quadrupole_coupling_size_MHz": 0.025, "highest_NQR_line_MHz": 0.007}}}, "structure": {"cell": {"a": 6.321, "c": 7.745}, "sites": [["Sc", "3e", 0.5, 0, 0], ["Sc", "6i", 0.1665, 0.8335, 0.3329], ["In", "1a", 0, 0, 0], ["In", "2d", "1/3", "2/3", 0.6663], ["O", "2d", "1/3", "2/3", 0.1608]], "relaxed_in": "r²SCAN", "starting_structure": "a calculated one from the Alexandria database"}, "ground_state": {"method": "r²SCAN", "program": "dft", "energy_above_hull_meV_per_atom": 9, "magnetic_order": "ferromagnetic"}, "notes_on_the_results": {"notes": ["By Löwdin's projections, In1's p orbital along the axis of Vzz holds 1.01 electrons, and the two across it 1.01 each on average; In2's p orbital along the axis of Vzz holds 1.01 electrons, and the two across it 1.01 each on average. These counts move charge from anions to cations, so they compare only between sites with like neighbours, and to about 0.03 electron. In our tests an imbalance of under 0.2 electron followed the gradient poorly.", "At Sc1, Sc2 and O, a coarser mesh of k-points may change the gradient by up to a quarter, or by 0.04 × 10²¹ V/m² where it is small.", "At In1 the asymmetry comes out as 0.00, with Vzz along c, and 115In's coupling and highest NQR line as 0.46 and 0.077 MHz. Only Vzz is given as a value, and it shows only that the gradient is near zero, since in a metal so small a one may be mostly the k-mesh's noise."]}, "run_times": {"this_property": ["r²SCAN single point with electric field gradients, 2 runs (14 atoms, spin-polarised): 32 s (448 k-points) and 41 s (900 k-points) on 16 vCPUs (AMD EPYC).", "r²SCAN single point (14 atoms, 486 k-points, spin-polarised): 41 s on 16 vCPUs (AMD EPYC).", "Together these used 30 vCPU-minutes."]}}